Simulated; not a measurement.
{"formula": "CsNa2BiCl6", "space_group": "R3", "property": "electric field gradients and quadrupole couplings", "method": {"name": "r²SCAN+rVV10", "program": "dft", "known_error": "In our tests on 74 crystals, 83 quadrupole couplings of various elements lay typically 10% from the measured ones, and within 25% four times in five, though small ones can be far off."}, "notes": ["The gradients are for atoms at rest. Vzz is the tensor's principal value of largest size. A coupling is the size of eQVzz/h, for the isotope's tabulated quadrupole moment Q (Stone, IAEA, INDC(NDS)-0833, 2021, and for Bi arXiv:2503.19488). A site's number counts its element's sites in the structure's order. The gradients are calculated with harder PAW data than usual, which can change the gradients at elements other than Bi by about a tenth.", "Spin–orbit coupling is left out, which can move the gradients at and beside Bi. In our tests it moved some heavy elements' by next to nothing, and Bi's in Bi₂Se₃ by over half.", "The remaining notes are on the crystal's structure and ground state.", "Without spin–orbit coupling, the gap in r²SCAN+rVV10 of a compound of Pb, Bi or Po can be far wider than the real one, as it is in PbTe and Bi₂Te₃.", "With spin–orbit coupling a gap in r²SCAN+rVV10 is usually too narrow, so it needn't be nearer the real one than the gap without."], "structure": {"cell": {"a": 7.216, "c": 19.384}, "sites": [["Cs", "3a", 0, 0, 0], ["Na", "3a", 0, 0, 0.2176], ["Na", "3a", 0, 0, 0.7406], ["Bi", "3a", 0, 0, 0.5447], ["Cl", "9b", -0.0085, 0.3269, 0.1438], ["Cl", "9b", 0.1303, 0.7821, 0.3031]], "relaxed_in": "r²SCAN+rVV10", "starting_structure": "a calculated one from the Alexandria database"}, "values": {"sites": {"Cs": {"Vzz_1e21_V_per_m2": 6.34, "asymmetry": 0.0, "isotope": "133Cs", "quadrupole_coupling_size_MHz": 0.526, "highest_NQR_line_MHz": 0.113}, "Na1": {"Vzz_1e21_V_per_m2": 0.112, "asymmetry": 0.0, "isotope": "23Na", "quadrupole_coupling_size_MHz": 0.282, "highest_NQR_line_MHz": 0.141}, "Na2": {"Vzz_1e21_V_per_m2": -0.016, "asymmetry": 0.0, "isotope": "23Na", "quadrupole_coupling_size_MHz": 0.041, "highest_NQR_line_MHz": 0.021}, "Bi": {"Vzz_1e21_V_per_m2": -5.58, "asymmetry": 0.0, "Vzz_axis": "along c", "isotope": "209Bi", "quadrupole_coupling_size_MHz": 56.9, "highest_NQR_line_MHz": 9.48}, "Cl1": {"Vzz_1e21_V_per_m2": 7.97, "asymmetry": 0.36, "isotope": "35Cl", "quadrupole_coupling_size_MHz": 15.7, "highest_NQR_line_MHz": 8.04}, "Cl2": {"Vzz_1e21_V_per_m2": 9.71, "asymmetry": 0.22, "isotope": "35Cl", "quadrupole_coupling_size_MHz": 19.2, "highest_NQR_line_MHz": 9.67}}}, "ground_state": {"method": "r²SCAN+rVV10", "program": "dft", "energy_above_hull_meV_per_atom": 35, "magnetic_order": "none"}, "notes_on_the_results": {"notes": ["By Löwdin's projections, Bi's p orbital along the axis of Vzz holds 0.61 electrons, and the two across it 0.60 each on average. These counts move charge from anions to cations, so they compare only between sites with like neighbours, and to about 0.03 electron. In our tests an imbalance of under 0.2 electron followed the gradient poorly."]}, "run_times": {"this_property": ["r²SCAN+rVV10 single point with electric field gradients (10 atoms, 5×5×5 k-mesh, 800 eV cutoff): 1.7 min on 4 vCPUs (Intel Xeon).", "r²SCAN+rVV10 single point (10 atoms, 5×5×5 k-mesh): 53 s on 4 vCPUs (Intel Xeon).", "Together these used 10 vCPU-minutes."]}}